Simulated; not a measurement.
{"material": "VCoSi on GaAs(001)", "family": "metallic compounds on III–V and II–VI semiconductors", "design": {"semiconductor": "GaAs", "face": "(001)", "contact": "VCoSi"}, "name": "VCoSi on GaAs(001)", "semiconductor": "GaAs", "semiconductor_face": "(001)", "contact": "VCoSi", "contact_structure": "relaxed from COD 8102916", "contact_space_group": "Pnma", "spin": "none, so any magnetic order is left out", "terminating_element": null, "segregated_element": null, "method": "Periodic cells of alternating semiconductor and contact, each with two interfaces and its own orientation of the contact, which takes the strain. The learned potential PET-MAD chose each cell's endings and arrangement. Our DFT code then relaxed all but the semiconductor's middle in r²SCAN (PAW, 480 eV). A barrier joins r²SCAN's Fermi level to the bulk's HSE06 band edges through the electrostatic potential in that middle, with spin–orbit coupling in the valence edge. It and the interface energy are means of the cell's two interfaces. The interface energy is against the bulk semiconductor and the strained contact, whose strain energy is the learned potential's, at the chemical potentials given, which are in the middle of any range that is left free, and against the pure element for any added atoms. That with no reservoir has each cell at the potentials that favour it least, of those that the two crystals allow. A relaxation has settled once its forces are under 0.12 eV/Å and the next step promises under 0.03 eV, or once they are under 0.35 eV/Å and two steps have gained under 0.03 eV.", "check_against_measurements": {"summary": "This method failed its comparison with measurements on such contacts. Against 47 published barriers of cleanly laid contacts on III–V crystals, nearly all pure metals and two on an antimony-covered face, it was 0.30 eV off (root mean square), and 0.19 eV too low on average. The difference between two contacts on one crystal was 0.22 eV off, which is worse than the 0.17 eV of predicting none, though the difference between two semiconductors under one metal did beat that. These compounds, the ordered alloys and interface energies are unchecked. So these values are this method's, and aren't known to be a real contact's.", "properties": {}}, "notes": ["arsenic's chemical potential is against its layers as r²SCAN relaxed them, which lie much further apart than in grey arsenic", "every interface is clean and at 0 K; the search lets the outer 3 to 4 Å of each crystal mix, which for a reactive metal can take up most or all of the contact, as that may be only 11 Å thick", "the search is short and can miss the lowest arrangement, and the barriers have no image lowering or band bending", "the k-mesh is shifted to leave out the zone's centre, so states at a band's very edge aren't sampled; a negative barrier means that the Fermi level lies in the band, and its size is rough", "VASP supplied the band edges' small steps from the k-mesh to the true extrema, and the spin–orbit shift"], "caution": "Some of these results are doubtful; see the notes after them.", "electron_barrier_eV": 0.73, "hole_barrier_eV": 0.5, "hse06_band_gap_eV": 1.23, "interface_energy_J_per_m2": 1.92, "interface_energy_with_no_reservoir_J_per_m2": 2.78, "values_are": "means over the cells", "cells_without_a_result": 0, "barrier_standard_error_eV": 0.1, "barrier_standard_error_is": "from the 0.14 eV by which such a contact's cells usually scatter", "chemical_potentials_against_the_elements_eV": {"Ga": -0.45, "As": -0.45, "V": -0.55, "Co": -0.55, "Si": -0.55}, "cells": [{"contact_face": "(011)", "contact_strains_percent": [5.1, 1.5], "area_angstrom2": 96.5, "formula": "As56Co36Ga48Si35V40", "electron_barrier_eV": 0.7, "hole_barrier_eV": 0.53, "interface_energy_J_per_m2": 1.67, "rough_electron_barriers_at_the_semiconductors_upper_and_lower_faces_from_the_field_in_its_middle_eV": [0.75, 0.65], "k_mesh": [4, 2, 1], "largest_force_eV_per_angstrom": 0.108, "relaxation_settled": true, "thickest_mixed_layer_angstrom": 0.0, "contact_atoms": 111, "contact_atoms_over_3.6_angstrom_from_the_semiconductors": 71, "structure_from_the_learned_potential": {"lattice_angstrom": [[8.019, 0.0, 0.0], [0.0, 12.029, 0.0], [2.847, 0.363, 38.741]], "species": ["V", "V", "V", "V", "Co", "Co", "Co", "Co", "Si", "Si", "Si", "Si", "Si", "Si", "Co", "Co", "Si", "Si", "Co", "Co", "V", "V", "V", "V", "V", "V", "V", "V", "As", "As", "As", "As", "As", "As", "As", "As", "Ga", "Ga", "Ga", "Ga", "Ga", "Ga", "As", "As", "As", "As", "As", "As", "Ga", "Ga", "Ga", "Ga", "Ga", "Ga", "As", "As", "As", "As", "As", "As", "Ga", "Ga", "Ga", "Ga", "Ga", "Ga", "As", "As", "As", "As", "As", "As", "Ga", "Ga", "Ga", "Ga", "Ga", "Ga", "As", "As", "As", "As", "As", "As", "Ga", "Ga", "Ga", "Ga", "Ga", "Ga", "As", "As", "As", "As", "As", "As", "Ga", "Ga", "Ga", "Ga", "Ga", "Ga", "As", "As", "As", "As", "As", "As", "Ga", "Ga", "Ga", "Ga", "Ga", "Ga", "As", "As", "As", "As", "As", "As", "Ga", "Ga", "Ga", "Ga", "Ga", "Ga", "As", "As", "As", "As", "As", "As", "Si", "Si", "Si", "Co", "Co", "Co", "Co", "V", "V", "V", "V", "V", "V", "V", "V", "Co", "Co", "Co", "Co", "Si", "Si", "Si", "Si", "Si", "Si", "Si", "Si", "Co", "Co", "Co", "Co", "V", "V", "V", "V", "V", "V", "V", "V", "Co", "Co", "Co", "Co", "Si", "Si", "Si", "Si", "Si", "Si", "Si", "Si", "Co", "Co", "Co", "Co", "V", "V", "V", "V", "V", "V", "V", "V", "Co", "Co", "Co", "Co", "Si", "Si", "Si", "Si", "Si", "Si", "Si", "Si", "Co", "Co", "Co", "Co", "V", "V", "V", "V"], "cartesian_positions_angstrom": [[5.379, 6.338, -15.913], [1.365, 9.626, -15.908], [1.36, 3.605, -15.866], [5.371, 0.326, -15.864], [7.872, 7.347, -15.145], [3.862, 8.618, -15.143], [3.896, 2.613, -15.108], [7.904, 1.32, -15.107], [3.496, 4.849, -15.094], [7.506, 11.113, -15.084], [7.5, 5.119, -15.03], [3.485, 10.846, -15.024], [5.84, 8.107, -14.152], [1.828, 7.864, -14.146], [1.526, 5.635, -14.126], [5.531, 10.335, -14.118], [1.869, 1.81, -14.088], [5.881, 2.127, -14.089], [5.541, 4.365, -14.095], [1.532, 11.6, -14.084], [3.913, 6.662, -13.546], [7.923, 9.303, -13.526], [8.011, 3.34, -13.411], [3.999, 0.605, -13.408], [3.073, 3.684, -13.0], [7.087, 0.262, -12.995], [7.018, 6.338, -12.89], [3.016, 9.631, -12.867], [4.958, 5.07, -11.997], [0.947, 10.904, -11.986], [1.07, 5.061, -11.973], [5.075, 10.916, -11.964], [7.903, 1.951, -11.349], [3.897, 2.004, -11.35], [3.624, 7.718, -11.321], [7.605, 8.226, -11.315], [6.17, 6.161, -10.076], [2.219, 9.879, -10.074], [2.12, 6.116, -9.968], [6.137, 9.892, -9.956], [1.92, 1.93, -9.917], [5.929, 2.055, -9.913], [6.116, 4.107, -8.57], [2.098, 4.029, -8.569], [6.118, 11.991, -8.566], [2.12, 11.921, -8.561], [1.771, 8.03, -8.475], [5.779, 7.997, -8.448], [4.093, 4.02, -7.128], [0.078, 4.032, -7.123], [0.09, 12.011, -7.125], [4.098, 12.003, -7.116], [7.82, 8.038, -7.035], [3.794, 7.996, -7.033], [4.037, 1.998, -5.704], [3.994, 5.989, -5.661], [4.001, 10.02, -5.667], [8.047, 2.006, -5.706], [8.013, 6.013, -5.67], [8.005, 10.044, -5.659], [6.015, 10.024, -4.253], [6.015, 2.005, -4.253], [6.015, 6.015, -4.253], [2.005, 10.024, -4.253], [2.005, 2.005, -4.253], [2.005, 6.015, -4.253], [6.015, 0.0, -2.835], [6.015, 4.01, -2.835], [6.015, 8.019, -2.835], [2.005, 12.029, -2.835], [2.005, 4.01, -2.835], [2.005, 8.019, -2.835], [0.0, 8.019, -1.418], [0.0, 0.0, -1.418], [0.0, 4.01, -1.418], [4.01, 8.019, -1.418], [4.01, 0.0, -1.418], [4.01, 4.01, -1.418], [0.0, 10.024, 0.0], [0.0, 2.005, 0.0], [0.0, 6.015, 0.0], [4.01, 10.024, 0.0], [4.01, 2.005, 0.0], [4.01, 6.015, 0.0], [2.005, 6.015, 1.418], [2.005, 10.024, 1.418], [2.005, 2.005, 1.418], [6.015, 6.015, 1.418], [6.015, 10.024, 1.418], [6.015, 2.005, 1.418], [2.005, 8.019, 2.835], [2.005, 12.029, 2.835], [2.005, 4.01, 2.835], [6.015, 8.019, 2.835], [6.015, 12.029, 2.835], [6.015, 4.01, 2.835], [4.01, 4.01, 4.253], [4.01, 8.019, 4.253], [4.01, 0.0, 4.253], [8.019, 4.01, 4.253], [8.019, 8.019, 4.253], [8.019, 0.0, 4.253], [4.04, 6.059, 5.71], [4.028, 9.969, 5.712], [3.974, 2.01, 5.596], [8.034, 6.046, 5.747], [8.024, 9.984, 5.74], [7.978, 2.013, 5.575], [1.942, 2.026, 6.935], [5.991, 2.034, 6.943], [2.039, 9.872, 7.16], [2.058, 6.129, 7.169], [6.009, 9.911, 7.2], [6.015, 6.118, 7.202], [2.037, 12.035, 8.294], [5.912, 0.061, 8.352], [2.061, 3.997, 8.376], [5.881, 3.973, 8.414], [2.112, 7.996, 8.856], [6.082, 8.009, 8.885], [-0.016, 0.115, 9.504], [7.988, 3.977, 9.532], [3.934, 0.793, 9.629], [3.944, 3.334, 9.883], [0.139, 7.816, 10.452], [4.134, 7.917, 10.593], [0.273, 2.035, 10.984], [3.799, 5.405, 11.397], [7.791, 5.327, 11.528], [3.706, 11.508, 11.628], [7.697, 11.046, 11.646], [5.96, 2.159, 12.265], [2.002, 8.53, 12.321], [6.082, 8.236, 12.368], [2.176, 2.458, 12.368], [5.768, 5.975, 12.546], [1.745, 10.739, 12.597], [1.825, 4.766, 12.589], [5.751, 11.934, 12.612], [0.18, 7.081, 13.148], [4.172, 9.63, 13.152], [4.204, 3.716, 13.235], [0.192, 0.958, 13.317], [3.264, 6.69, 13.684], [7.293, 4.033, 13.761], [7.255, 9.978, 13.787], [3.241, 0.675, 13.797], [1.69, 3.013, 14.458], [1.729, 8.983, 14.468], [5.738, 7.688, 14.474], [5.728, 1.676, 14.484], [5.339, 5.455, 14.627], [1.325, 5.281, 14.634], [5.328, 11.421, 14.661], [1.329, 11.226, 14.676], [3.78, 8.477, 15.362], [3.757, 2.488, 15.381], [7.793, 8.184, 15.39], [7.767, 2.218, 15.4], [3.346, 4.72, 15.513], [7.35, -0.034, 15.538], [7.354, 5.965, 15.53], [3.348, 10.707, 15.538], [1.878, 1.013, 16.275], [1.904, 7.025, 16.273], [5.884, 3.668, 16.266], [5.904, 9.656, 16.288], [4.874, 0.666, 16.782], [4.883, 6.675, 16.785], [0.856, 10.012, 16.801], [0.879, 4.012, 16.784], [3.399, 2.97, 17.509], [3.405, 8.975, 17.502], [7.407, 1.7, 17.52], [7.412, 7.707, 17.52], [2.981, 11.22, 17.666], [2.993, 5.206, 17.662], [6.99, 11.488, 17.674], [6.998, 5.468, 17.667], [1.419, 2.206, 18.429], [1.426, 8.215, 18.426], [5.426, 2.461, 18.426], [5.428, 8.468, 18.431], [5.01, 10.718, 18.569], [5.016, 4.702, 18.575], [0.999, 11.992, 18.577], [1.009, 5.97, 18.567], [3.529, 1.001, 19.3], [3.534, 7.005, 19.302], [7.54, 3.661, 19.302], [7.544, 9.681, 19.302], [6.55, 0.668, 19.826], [6.547, 6.67, 19.825], [2.533, 10.02, 19.822], [2.544, 3.994, 19.822], [5.061, 2.959, 20.557], [5.052, 8.985, 20.549], [1.051, 1.702, 20.56], [1.041, 7.706, 20.548], [4.656, 11.24, 20.696], [4.643, 5.205, 20.707], [0.633, 11.485, 20.708], [0.652, 5.45, 20.694], [3.081, 2.202, 21.477], [3.066, 8.213, 21.455], [7.089, 2.457, 21.479], [7.076, 8.479, 21.458], [6.674, 10.719, 21.595], [6.683, 4.692, 21.561], [2.67, 11.998, 21.569], [2.666, 5.974, 21.592], [5.194, 1.005, 22.391], [5.175, 7.026, 22.348], [1.186, 3.655, 22.39], [1.168, 9.666, 22.35]]}, "structure_relaxed_in_r2scan": {"lattice_angstrom": [[8.019, 0.0, 0.0], [0.0, 12.029, 0.0], [2.846, 0.355, 38.774]], "species": ["V", "V", "V", "V", "Co", "Co", "Co", "Co", "Si", "Si", "Si", "Si", "Si", "Si", "Co", "Co", "Si", "Si", "Co", "Co", "V", "V", "V", "V", "V", "V", "V", "V", "As", "As", "As", "As", "As", "As", "As", "As", "Ga", "Ga", "Ga", "Ga", "Ga", "Ga", "As", "As", "As", "As", "As", "As", "Ga", "Ga", "Ga", "Ga", "Ga", "Ga", "As", "As", "As", "As", "As", "As", "Ga", "Ga", "Ga", "Ga", "Ga", "Ga", "As", "As", "As", "As", "As", "As", "Ga", "Ga", "Ga", "Ga", "Ga", "Ga", "As", "As", "As", "As", "As", "As", "Ga", "Ga", "Ga", "Ga", "Ga", "Ga", "As", "As", "As", "As", "As", "As", "Ga", "Ga", "Ga", "Ga", "Ga", "Ga", "As", "As", "As", "As", "As", "As", "Ga", "Ga", "Ga", "Ga", "Ga", "Ga", "As", "As", "As", "As", "As", "As", "Ga", "Ga", "Ga", "Ga", "Ga", "Ga", "As", "As", "As", "As", "As", "As", "Si", "Si", "Si", "Co", "Co", "Co", "Co", "V", "V", "V", "V", "V", "V", "V", "V", "Co", "Co", "Co", "Co", "Si", "Si", "Si", "Si", "Si", "Si", "Si", "Si", "Co", "Co", "Co", "Co", "V", "V", "V", "V", "V", "V", "V", "V", "Co", "Co", "Co", "Co", "Si", "Si", "Si", "Si", "Si", "Si", "Si", "Si", "Co", "Co", "Co", "Co", "V", "V", "V", "V", "V", "V", "V", "V", "Co", "Co", "Co", "Co", "Si", "Si", "Si", "Si", "Si", "Si", "Si", "Si", "Co", "Co", "Co", "Co", "V", "V", "V", "V"], "cartesian_positions_angstrom": [[5.373, 6.34, -15.938], [1.363, 9.638, -15.938], [1.352, 3.616, -15.9], [5.362, 0.333, -15.9], [7.856, 7.33, -15.158], [3.847, 8.649, -15.157], [3.881, 2.633, -15.13], [7.891, 1.315, -15.129], [3.468, 4.867, -15.11], [7.478, 11.11, -15.108], [7.471, 5.104, -15.057], [3.46, 10.875, -15.055], [5.819, 8.109, -14.175], [1.809, 7.87, -14.175], [1.489, 5.632, -14.128], [5.498, 10.348, -14.124], [1.852, 1.805, -14.116], [5.863, 2.144, -14.118], [5.497, 4.398, -14.084], [1.486, 11.579, -14.078], [3.878, 6.666, -13.533], [7.889, 9.311, -13.527], [7.991, 3.342, -13.41], [3.98, 0.612, -13.407], [3.074, 3.662, -13.005], [7.09, 0.29, -13.003], [7.06, 6.348, -12.915], [3.055, 9.634, -12.913], [4.936, 5.107, -11.976], [0.922, 10.869, -11.969], [1.074, 5.038, -11.974], [5.08, 10.944, -11.971], [7.888, 1.952, -11.334], [3.882, 2.008, -11.335], [3.66, 7.724, -11.316], [7.661, 8.249, -11.309], [6.204, 6.144, -10.073], [2.22, 9.883, -10.07], [2.124, 6.138, -9.989], [6.142, 9.879, -9.983], [1.9, 1.938, -9.909], [5.911, 2.05, -9.907], [6.122, 4.101, -8.551], [2.096, 4.042, -8.565], [6.111, 11.98, -8.562], [2.119, 11.923, -8.549], [1.802, 8.034, -8.444], [5.812, 7.99, -8.44], [4.086, 4.023, -7.126], [0.086, 4.029, -7.115], [0.081, 12.007, -7.125], [4.1, 12.0, -7.112], [7.837, 8.037, -7.023], [3.824, 7.995, -7.023], [4.04, 2.001, -5.703], [3.996, 5.986, -5.652], [4.006, 10.023, -5.658], [8.05, 2.003, -5.704], [8.016, 6.009, -5.66], [8.007, 10.046, -5.651], [6.015, 10.024, -4.253], [6.015, 2.005, -4.253], [6.015, 6.015, -4.253], [2.005, 10.024, -4.253], [2.005, 2.005, -4.253], [2.005, 6.015, -4.253], [6.015, 0.0, -2.835], [6.015, 4.01, -2.835], [6.015, 8.019, -2.835], [2.005, 12.029, -2.835], [2.005, 4.01, -2.835], [2.005, 8.019, -2.835], [0.0, 8.019, -1.418], [0.0, 0.0, -1.418], [0.0, 4.01, -1.418], [4.01, 8.019, -1.418], [4.01, 0.0, -1.418], [4.01, 4.01, -1.418], [0.0, 10.024, 0.0], [0.0, 2.005, 0.0], [0.0, 6.015, 0.0], [4.01, 10.024, 0.0], [4.01, 2.005, 0.0], [4.01, 6.015, 0.0], [2.005, 6.015, 1.418], [2.005, 10.024, 1.418], [2.005, 2.005, 1.418], [6.015, 6.015, 1.418], [6.015, 10.024, 1.418], [6.015, 2.005, 1.418], [2.005, 8.019, 2.835], [2.005, 12.029, 2.835], [2.005, 4.01, 2.835], [6.015, 8.019, 2.835], [6.015, 12.029, 2.835], [6.015, 4.01, 2.835], [4.01, 4.01, 4.253], [4.01, 8.019, 4.253], [4.01, 0.0, 4.253], [8.019, 4.01, 4.253], [8.019, 8.019, 4.253], [8.019, 0.0, 4.253], [4.041, 6.054, 5.691], [4.033, 9.976, 5.7], [3.972, 2.009, 5.599], [8.039, 6.041, 5.727], [8.028, 9.99, 5.725], [7.98, 2.015, 5.58], [1.94, 2.022, 6.947], [5.99, 2.033, 6.948], [2.042, 9.875, 7.149], [2.063, 6.115, 7.153], [6.016, 9.908, 7.182], [6.02, 6.118, 7.178], [2.045, 12.03, 8.299], [5.904, 0.045, 8.341], [2.071, 4.001, 8.374], [5.869, 3.99, 8.397], [2.133, 7.989, 8.827], [6.091, 8.009, 8.842], [-0.021, 0.102, 9.502], [7.982, 4.011, 9.511], [3.952, 0.808, 9.646], [3.949, 3.326, 9.901], [0.156, 7.783, 10.439], [4.163, 7.937, 10.601], [0.266, 2.054, 10.944], [3.803, 5.44, 11.401], [7.805, 5.313, 11.546], [3.682, 11.51, 11.638], [7.688, 11.048, 11.659], [5.952, 2.161, 12.265], [2.023, 8.499, 12.332], [6.082, 8.269, 12.357], [2.157, 2.416, 12.363], [5.768, 5.992, 12.57], [1.729, 10.714, 12.616], [1.835, 4.755, 12.621], [5.738, 11.934, 12.616], [0.15, 7.084, 13.16], [4.127, 9.629, 13.154], [4.148, 3.738, 13.215], [0.188, 0.928, 13.327], [3.268, 6.674, 13.705], [7.312, 4.031, 13.743], [7.27, 9.988, 13.808], [3.229, 0.677, 13.797], [1.712, 3.015, 14.46], [1.726, 8.984, 14.477], [5.738, 7.692, 14.463], [5.752, 1.673, 14.479], [5.35, 5.444, 14.636], [1.33, 5.287, 14.657], [5.329, 11.42, 14.666], [1.346, 11.228, 14.695], [3.778, 8.464, 15.378], [3.774, 2.482, 15.385], [7.783, 8.193, 15.408], [7.782, 2.226, 15.408], [3.362, 4.708, 15.536], [7.357, -0.03, 15.55], [7.365, 5.977, 15.545], [3.364, 10.688, 15.55], [1.884, 1.018, 16.29], [1.892, 7.027, 16.291], [5.885, 3.659, 16.282], [5.891, 9.652, 16.304], [4.875, 0.662, 16.798], [4.879, 6.675, 16.798], [0.863, 10.01, 16.823], [0.881, 4.017, 16.799], [3.397, 2.976, 17.513], [3.397, 8.984, 17.514], [7.405, 1.688, 17.523], [7.405, 7.698, 17.53], [2.979, 11.223, 17.67], [2.99, 5.209, 17.672], [6.985, 11.482, 17.68], [6.991, 5.463, 17.671], [1.412, 2.213, 18.442], [1.418, 8.217, 18.442], [5.422, 2.452, 18.439], [5.417, 8.462, 18.446], [5.005, 10.709, 18.589], [5.016, 4.69, 18.594], [1.0, 11.998, 18.593], [1.004, 5.976, 18.587], [3.516, 1.002, 19.305], [3.518, 7.004, 19.309], [7.526, 3.659, 19.308], [7.527, 9.677, 19.309], [6.554, 0.663, 19.837], [6.545, 6.666, 19.836], [2.536, 10.019, 19.832], [2.546, 3.998, 19.833], [5.05, 2.965, 20.57], [5.037, 8.991, 20.566], [1.04, 1.693, 20.572], [1.028, 7.697, 20.563], [4.644, 11.249, 20.708], [4.634, 5.215, 20.717], [0.624, 11.472, 20.716], [0.637, 5.44, 20.707], [3.07, 2.208, 21.485], [3.052, 8.218, 21.472], [7.079, 2.451, 21.486], [7.062, 8.47, 21.474], [6.662, 10.706, 21.614], [6.671, 4.679, 21.596], [2.66, 12.008, 21.597], [2.654, 5.982, 21.614], [5.18, 1.009, 22.405], [5.155, 7.027, 22.375], [1.171, 3.649, 22.402], [1.146, 9.662, 22.375]]}}, {"contact_face": "(001)", "contact_strains_percent": [-3.2, -4.3], "area_angstrom2": 96.5, "formula": "As54Co39Ga49Si30V30", "electron_barrier_eV": 0.76, "hole_barrier_eV": 0.46, "interface_energy_J_per_m2": 2.17, "rough_electron_barriers_at_the_semiconductors_upper_and_lower_faces_from_the_field_in_its_middle_eV": [0.93, 0.59], "k_mesh": [6, 2, 1], "largest_force_eV_per_angstrom": 0.086, "relaxation_settled": true, "thickest_mixed_layer_angstrom": 0.3, "contact_atoms": 99, "contact_atoms_over_3.6_angstrom_from_the_semiconductors": 55, "structure_from_the_learned_potential": {"lattice_angstrom": [[4.01, 4.01, 0.0], [-12.029, 12.029, 0.0], [-5.182, 5.415, 35.946]], "species": ["Si", "Si", "Si", "Si", "Si", "V", "V", "V", "V", "V", "V", "V", "V", "V", "V", "Si", "Si", "Si", "Si", "Si", "Co", "Co", "Co", "Co", "Co", "Co", "Co", "Co", "As", "As", "As", "As", "As", "Ga", "As", "Ga", "Ga", "Ga", "Ga", "Ga", "Ga", "As", "As", "As", "As", "As", "As", "Ga", "Ga", "Ga", "Ga", "Ga", "Ga", "As", "As", "As", "As", "As", "As", "Ga", "Ga", "Ga", "Ga", "Ga", "Ga", "As", "As", "As", "As", "As", "As", "Ga", "Ga", "Ga", "Ga", "Ga", "Ga", "As", "As", "As", "As", "As", "As", "Ga", "Ga", "Ga", "Ga", "Ga", "Ga", "As", "As", "As", "As", "As", "As", "Ga", "Ga", "Ga", "Ga", "Ga", "Ga", "As", "As", "As", "As", "As", "As", "Ga", "Ga", "Ga", "Ga", "Ga", "Ga", "As", "As", "As", "As", "As", "As", "Ga", "Ga", "Ga", "Ga", "Ga", "Ga", "As", "As", "As", "Co", "Co", "As", "As", "As", "Co", "Co", "Co", "Co", "Co", "Co", "Co", "Co", "Co", "Si", "Si", "Si", "Si", "Si", "V", "V", "V", "V", "V", "V", "V", "V", "V", "V", "Si", "Si", "Si", "Si", "Si", "Co", "Co", "Co", "Co", "Co", "Co", "Co", "Co", "Co", "Co", "Si", "Si", "Si", "Si", "Si", "V", "V", "V", "V", "V", "V", "V", "V", "V", "V", "Si", "Si", "Si", "Si", "Si", "Co", "Co", "Co", "Co", "Co", "Co", "Co", "Co", "Co", "Co"], "cartesian_positions_angstrom": [[1.934, 2.564, -15.422], [-2.86, 7.316, -15.375], [-7.699, 12.213, -15.296], [-0.451, 4.9, -15.328], [-5.28, 9.791, -15.235], [-0.438, 7.264, -15.11], [-7.727, 14.579, -15.067], [1.97, 4.959, -15.051], [-2.904, 9.713, -14.94], [-5.32, 12.236, -14.926], [-7.427, 10.148, -14.088], [-0.163, 2.766, -14.138], [-4.905, 7.649, -14.063], [-9.722, 12.632, -14.055], [-2.468, 5.315, -13.995], [-4.863, 5.135, -13.614], [-7.278, 7.765, -13.491], [-9.899, 10.342, -13.474], [-2.624, 2.997, -13.488], [0.041, 0.346, -13.439], [-2.464, 7.738, -13.228], [2.13, 3.241, -13.26], [0.298, 5.03, -13.134], [-7.086, 12.485, -13.055], [-5.051, 10.446, -13.016], [-1.382, 1.611, -12.399], [-2.424, 10.113, -12.264], [-8.716, 8.985, -12.228], [-8.807, 13.637, -12.027], [-1.203, 6.277, -11.995], [-4.126, 8.612, -11.876], [-7.1, 10.582, -11.675], [0.341, 3.109, -11.679], [-3.914, 6.133, -11.632], [-3.992, 11.253, -10.958], [-5.812, 13.764, -10.296], [-1.924, 1.915, -10.184], [-5.846, 6.002, -9.941], [1.979, 2.034, -9.95], [-2.207, 5.978, -9.763], [-5.803, 10.151, -9.618], [-10.068, 11.894, -8.756], [-2.005, 3.877, -8.589], [2.048, 4.027, -8.549], [-5.964, 8.009, -8.461], [-2.008, 8.032, -8.478], [-6.076, 12.182, -8.376], [-11.984, 11.983, -7.152], [-8.149, 12.048, -7.127], [0.019, 3.963, -7.133], [-3.979, 3.964, -7.098], [-8.024, 8.079, -7.048], [-3.984, 8.045, -7.018], [-8.021, 10.074, -5.663], [-8.045, 14.031, -5.682], [-3.998, 5.988, -5.68], [-4.006, 10.061, -5.656], [0.016, 1.965, -5.706], [-0.002, 5.972, -5.69], [-6.015, 6.015, -4.253], [-6.015, 10.024, -4.253], [-2.005, 2.005, -4.253], [-2.005, 6.015, -4.253], [-10.024, 10.024, -4.253], [-10.024, 14.034, -4.253], [-6.015, 8.019, -2.835], [-6.015, 12.029, -2.835], [-2.005, 4.01, -2.835], [-2.005, 8.019, -2.835], [-10.024, 12.029, -2.835], [2.005, 4.01, -2.835], [-4.01, 4.01, -1.418], [-4.01, 8.019, -1.418], [0.0, 0.0, -1.418], [0.0, 4.01, -1.418], [-8.019, 8.019, -1.418], [-8.019, 12.029, -1.418], [-4.01, 6.015, 0.0], [-4.01, 10.024, 0.0], [0.0, 2.005, 0.0], [0.0, 6.015, 0.0], [-8.019, 10.024, 0.0], [-8.019, 14.034, 0.0], [-2.005, 2.005, 1.418], [-2.005, 6.015, 1.418], [-10.024, 10.024, 1.418], [2.005, 2.005, 1.418], [-6.015, 6.015, 1.418], [-6.015, 10.024, 1.418], [-2.005, 4.01, 2.835], [-2.005, 8.019, 2.835], [-10.024, 12.029, 2.835], [2.005, 4.01, 2.835], [-6.015, 8.019, 2.835], [-6.015, 12.029, 2.835], [0.0, 0.0, 4.253], [0.0, 4.01, 4.253], [-8.019, 8.019, 4.253], [-8.019, 12.029, 4.253], [-4.01, 4.01, 4.253], [-4.01, 8.019, 4.253], [0.028, 1.999, 5.687], [0.04, 6.023, 5.729], [-8.024, 10.019, 5.609], [-8.067, 14.056, 5.707], [-4.024, 6.006, 5.657], [-4.017, 10.012, 5.654], [-6.05, 10.011, 7.026], [-9.993, 10.118, 7.023], [-2.022, 9.996, 7.07], [-2.042, 6.025, 7.075], [-1.902, 1.997, 7.182], [1.951, 1.974, 7.224], [-6.18, 12.086, 8.326], [-6.008, 7.983, 8.446], [-1.925, 4.085, 8.528], [-2.069, 8.015, 8.568], [-9.897, 11.978, 8.631], [2.024, 4.006, 8.704], [-4.174, 12.046, 9.652], [0.031, 7.556, 9.751], [-7.909, 15.185, 9.797], [0.026, 4.68, 10.094], [-4.072, 8.162, 10.107], [-7.884, 12.615, 10.206], [-5.987, 10.161, 10.706], [-1.378, 2.548, 11.455], [-8.865, 9.691, 11.667], [0.376, 6.363, 11.821], [2.387, 4.34, 11.883], [-6.4, 7.154, 11.907], [-3.841, 4.711, 11.954], [-11.312, 12.121, 12.026], [-4.636, 11.392, 11.977], [-7.276, 11.279, 12.26], [-4.807, 8.762, 12.247], [0.053, 3.992, 12.396], [-9.632, 11.184, 13.23], [-4.775, 6.362, 13.22], [-2.217, 3.75, 13.291], [-0.203, 1.741, 13.329], [-7.234, 8.886, 13.26], [-8.198, 12.91, 13.459], [-3.115, 7.85, 13.422], [-0.982, 5.568, 13.485], [1.612, 2.958, 13.519], [-5.704, 10.354, 13.65], [1.502, 5.444, 14.004], [-5.706, 12.793, 13.993], [-0.781, 7.864, 14.055], [-3.309, 10.294, 14.089], [-8.142, 15.215, 14.135], [-5.196, 8.281, 14.949], [-7.731, 10.868, 15.013], [-0.397, 3.573, 15.101], [-2.845, 5.926, 15.052], [-10.085, 13.156, 15.12], [-10.107, 10.778, 15.399], [-5.236, 5.904, 15.351], [-7.638, 8.407, 15.352], [-2.808, 3.518, 15.425], [-0.455, 1.165, 15.474], [-0.341, 5.972, 15.77], [-2.764, 8.394, 15.731], [-5.182, 10.872, 15.77], [-7.618, 13.24, 15.779], [2.001, 3.626, 15.805], [-1.987, 2.004, 16.768], [-4.381, 4.386, 16.695], [-6.791, 6.809, 16.634], [-9.211, 9.223, 16.658], [-11.621, 11.628, 16.77], [0.506, 4.49, 17.205], [-1.884, 6.875, 17.099], [-4.308, 9.29, 17.04], [-6.731, 11.711, 17.12], [-9.134, 14.128, 17.165], [-1.891, 4.493, 17.496], [-4.282, 6.886, 17.419], [-6.699, 9.313, 17.429], [-9.144, 11.736, 17.484], [0.514, 2.091, 17.536], [0.096, 6.512, 18.556], [-2.294, 8.908, 18.458], [-4.704, 11.285, 18.496], [-7.107, 13.715, 18.523], [2.503, 4.094, 18.596], [-1.509, 2.49, 18.916], [-3.918, 4.891, 18.841], [-6.308, 7.292, 18.788], [-8.714, 9.678, 18.805], [-11.147, 12.098, 18.935], [0.02, 4.019, 19.352], [-2.386, 6.401, 19.245], [-4.792, 8.827, 19.21], [-7.188, 11.181, 19.264], [-9.629, 13.636, 19.328], [-2.382, 4.046, 20.214], [-4.798, 6.432, 20.172], [-7.175, 8.799, 20.168], [-9.583, 11.193, 20.182], [0.031, 1.635, 20.261]]}, "structure_relaxed_in_r2scan": {"lattice_angstrom": [[4.01, 4.01, 0.0], [-12.029, 12.029, 0.0], [-5.224, 5.399, 35.953]], "species": ["Si", "Si", "Si", "Si", "Si", "V", "V", "V", "V", "V", "V", "V", "V", "V", "V", "Si", "Si", "Si", "Si", "Si", "Co", "Co", "Co", "Co", "Co", "Co", "Co", "Co", "As", "As", "As", "As", "As", "Ga", "As", "Ga", "Ga", "Ga", "Ga", "Ga", "Ga", "As", "As", "As", "As", "As", "As", "Ga", "Ga", "Ga", "Ga", "Ga", "Ga", "As", "As", "As", "As", "As", "As", "Ga", "Ga", "Ga", "Ga", "Ga", "Ga", "As", "As", "As", "As", "As", "As", "Ga", "Ga", "Ga", "Ga", "Ga", "Ga", "As", "As", "As", "As", "As", "As", "Ga", "Ga", "Ga", "Ga", "Ga", "Ga", "As", "As", "As", "As", "As", "As", "Ga", "Ga", "Ga", "Ga", "Ga", "Ga", "As", "As", "As", "As", "As", "As", "Ga", "Ga", "Ga", "Ga", "Ga", "Ga", "As", "As", "As", "As", "As", "As", "Ga", "Ga", "Ga", "Ga", "Ga", "Ga", "As", "As", "As", "Co", "Co", "As", "As", "As", "Co", "Co", "Co", "Co", "Co", "Co", "Co", "Co", "Co", "Si", "Si", "Si", "Si", "Si", "V", "V", "V", "V", "V", "V", "V", "V", "V", "V", "Si", "Si", "Si", "Si", "Si", "Co", "Co", "Co", "Co", "Co", "Co", "Co", "Co", "Co", "Co", "Si", "Si", "Si", "Si", "Si", "V", "V", "V", "V", "V", "V", "V", "V", "V", "V", "Si", "Si", "Si", "Si", "Si", "Co", "Co", "Co", "Co", "Co", "Co", "Co", "Co", "Co", "Co"], "cartesian_positions_angstrom": [[1.976, 2.576, -15.394], [-2.83, 7.328, -15.359], [-7.664, 12.214, -15.227], [-0.417, 4.9, -15.294], [-5.244, 9.802, -15.238], [-0.412, 7.271, -15.084], [-7.681, 14.605, -15.039], [2.022, 4.979, -15.044], [-2.869, 9.743, -14.949], [-5.276, 12.249, -14.922], [-7.366, 10.14, -14.058], [-0.101, 2.758, -14.111], [-4.85, 7.66, -14.055], [-9.706, 12.632, -14.021], [-2.493, 5.302, -13.998], [-4.866, 5.135, -13.613], [-7.236, 7.761, -13.512], [-9.834, 10.344, -13.476], [-2.592, 2.986, -13.508], [0.052, 0.348, -13.422], [-2.478, 7.753, -13.213], [2.142, 3.253, -13.235], [0.335, 5.048, -13.093], [-7.033, 12.52, -12.989], [-5.014, 10.412, -12.993], [-1.344, 1.651, -12.386], [-2.414, 10.119, -12.274], [-8.648, 8.994, -12.213], [-8.818, 13.632, -11.982], [-1.233, 6.246, -12.005], [-4.11, 8.607, -11.759], [-7.064, 10.595, -11.673], [0.37, 3.128, -11.667], [-3.891, 6.085, -11.666], [-3.967, 11.253, -10.954], [-5.948, 13.72, -10.381], [-1.928, 1.881, -10.175], [-5.789, 6.011, -9.954], [1.968, 2.031, -9.918], [-2.229, 5.988, -9.753], [-5.796, 10.16, -9.59], [-10.12, 11.869, -8.758], [-2.016, 3.876, -8.576], [2.025, 4.02, -8.506], [-5.972, 8.019, -8.452], [-2.008, 8.053, -8.472], [-6.1, 12.204, -8.365], [-11.998, 11.986, -7.127], [-8.19, 12.041, -7.14], [-0.007, 3.966, -7.114], [-3.984, 3.964, -7.087], [-8.034, 8.084, -7.049], [-3.985, 8.055, -7.014], [-8.025, 10.076, -5.664], [-8.05, 14.02, -5.681], [-4.0, 5.997, -5.677], [-4.009, 10.069, -5.652], [0.012, 1.968, -5.691], [-0.006, 5.976, -5.679], [-6.015, 6.015, -4.253], [-6.015, 10.024, -4.253], [-2.005, 2.005, -4.253], [-2.005, 6.015, -4.253], [-10.024, 10.024, -4.253], [-10.024, 14.034, -4.253], [-6.015, 8.019, -2.835], [-6.015, 12.029, -2.835], [-2.005, 4.01, -2.835], [-2.005, 8.019, -2.835], [-10.024, 12.029, -2.835], [2.005, 4.01, -2.835], [-4.01, 4.01, -1.418], [-4.01, 8.019, -1.418], [0.0, 0.0, -1.418], [0.0, 4.01, -1.418], [-8.019, 8.019, -1.418], [-8.019, 12.029, -1.418], [-4.01, 6.015, 0.0], [-4.01, 10.024, 0.0], [0.0, 2.005, 0.0], [0.0, 6.015, 0.0], [-8.019, 10.024, 0.0], [-8.019, 14.034, 0.0], [-2.005, 2.005, 1.418], [-2.005, 6.015, 1.418], [-10.024, 10.024, 1.418], [2.005, 2.005, 1.418], [-6.015, 6.015, 1.418], [-6.015, 10.024, 1.418], [-2.005, 4.01, 2.835], [-2.005, 8.019, 2.835], [-10.024, 12.029, 2.835], [2.005, 4.01, 2.835], [-6.015, 8.019, 2.835], [-6.015, 12.029, 2.835], [0.0, 0.0, 4.253], [0.0, 4.01, 4.253], [-8.019, 8.019, 4.253], [-8.019, 12.029, 4.253], [-4.01, 4.01, 4.253], [-4.01, 8.019, 4.253], [0.037, 2.0, 5.676], [0.05, 6.026, 5.718], [-8.026, 10.022, 5.611], [-8.058, 14.058, 5.699], [-4.016, 6.008, 5.646], [-4.006, 10.015, 5.649], [-6.038, 10.019, 7.008], [-9.997, 10.131, 7.034], [-2.006, 9.982, 7.059], [-2.029, 6.036, 7.057], [-1.895, 2.002, 7.166], [1.964, 1.975, 7.212], [-6.155, 12.077, 8.333], [-5.98, 7.991, 8.415], [-1.911, 4.09, 8.5], [-2.046, 8.013, 8.572], [-9.9, 11.993, 8.64], [2.037, 4.017, 8.674], [-4.123, 12.067, 9.642], [0.061, 7.549, 9.753], [-7.921, 15.224, 9.86], [0.034, 4.678, 10.064], [-4.05, 8.141, 10.105], [-7.873, 12.626, 10.213], [-6.052, 10.153, 10.727], [-1.343, 2.54, 11.402], [-8.886, 9.701, 11.613], [0.419, 6.36, 11.827], [2.427, 4.34, 11.871], [-6.409, 7.144, 11.865], [-3.719, 4.752, 11.959], [-11.235, 12.246, 12.086], [-4.64, 11.382, 11.971], [-7.258, 11.315, 12.281], [-4.822, 8.76, 12.24], [0.076, 4.003, 12.352], [-9.588, 11.162, 13.233], [-4.81, 6.355, 13.214], [-2.16, 3.698, 13.283], [-0.273, 1.803, 13.337], [-7.247, 8.848, 13.255], [-8.201, 12.916, 13.477], [-3.138, 7.836, 13.421], [-0.974, 5.559, 13.475], [1.601, 2.969, 13.514], [-5.714, 10.343, 13.652], [1.481, 5.44, 14.042], [-5.703, 12.791, 13.936], [-0.799, 7.878, 14.004], [-3.307, 10.29, 14.072], [-8.144, 15.204, 14.1], [-5.194, 8.279, 14.957], [-7.732, 10.869, 15.026], [-0.417, 3.563, 15.123], [-2.824, 5.926, 15.049], [-10.093, 13.162, 15.105], [-10.117, 10.764, 15.383], [-5.239, 5.902, 15.344], [-7.651, 8.404, 15.357], [-2.836, 3.512, 15.418], [-0.478, 1.149, 15.479], [-0.366, 5.972, 15.775], [-2.771, 8.389, 15.74], [-5.188, 10.861, 15.776], [-7.62, 13.227, 15.791], [1.977, 3.615, 15.818], [-2.006, 2.003, 16.777], [-4.395, 4.386, 16.694], [-6.798, 6.798, 16.632], [-9.228, 9.216, 16.666], [-11.631, 11.616, 16.752], [0.489, 4.495, 17.214], [-1.892, 6.871, 17.126], [-4.318, 9.285, 17.057], [-6.734, 11.695, 17.137], [-9.147, 14.116, 17.166], [-1.902, 4.475, 17.505], [-4.296, 6.876, 17.427], [-6.711, 9.3, 17.446], [-9.153, 11.713, 17.479], [0.485, 2.096, 17.548], [0.078, 6.498, 18.597], [-2.309, 8.903, 18.476], [-4.715, 11.269, 18.515], [-7.124, 13.696, 18.528], [2.487, 4.088, 18.594], [-1.522, 2.485, 18.93], [-3.921, 4.892, 18.85], [-6.317, 7.289, 18.795], [-8.727, 9.666, 18.824], [-11.159, 12.091, 18.914], [0.008, 4.025, 19.37], [-2.38, 6.397, 19.285], [-4.795, 8.819, 19.234], [-7.205, 11.176, 19.29], [-9.632, 13.625, 19.335], [-2.388, 4.042, 20.219], [-4.805, 6.435, 20.182], [-7.182, 8.795, 20.182], [-9.606, 11.195, 20.178], [0.033, 1.629, 20.244]]}}], "notes_on_the_results": {"notes": ["in cells 1 and 2 the two interfaces together are rich in the semiconductor's anions, as the search could choose among a face's endings and add atoms; a real contact with fewer to draw on could have another barrier", "the search could add or remove atoms at the chemical potentials given, as if from a reservoir, and the interface energy includes what that gained; had the two crystals been their only source, with pure elements left over, the same cells would give 2.78 J/m², or less if those elements reacted in turn", "the calculated gap is 0.2 to 0.4 eV narrower than the measured one"]}, "run_times": ["structure search with the learned potential PET-MAD, 4 runs (190 to 237 atoms): 1,131 to 1,722 s each on 16 vCPUs (AMD EPYC).", "r²SCAN relaxation in our DFT code (215 atoms): 274 s on 60 vCPUs (Intel Xeon).", "r²SCAN single point in our DFT code (215 atoms): 543 s on 60 vCPUs (AMD EPYC).", "r²SCAN relaxation in our DFT code (202 atoms): 593 s on 16 vCPUs (AMD EPYC).", "r²SCAN single point in our DFT code (202 atoms): 271 s on 60 vCPUs (AMD EPYC)."]}